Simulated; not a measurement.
{"formula": "Sr6TiO8", "space_group": "Fm-3m", "property": "point defect", "of": {"defect": "interstitial Ti"}, "method": {"name": "DD-RSH-CAM supercell at one k-point, with the atoms held where r²SCAN left them after a search in PBEsol, and corrected for its size", "program": "Our DFT code for the hybrid's energies, with VASP 6.6.1 for the search and the defect's orbitals, our DFT code for the band gap and the permittivities, and pydefect 0.10.1 for the correction", "known_error": "This sort of defect wasn't checked systematically, but donors' levels deeper than 0.1 eV were 0.4 eV from measured ones on average, and anion vacancies' 0.2 eV. Those checks against measurement, and any on this hybrid's levels in the notes, took its energies from VASP, and weren't repeated with our DFT code's, which are used here."}, "notes": ["Charges from +4 to +2 were calculated, in a supercell of 60 atoms whose images lie 10.0 Å apart. There, at one mean-value k-point, away from Γ, VASP relaxed eight defect structures with PBEsol, and then, with r²SCAN, the best at each charge that the defect held. A relaxation stops, often at its first step in the second functional, once it is predicted to gain under 4 meV more in the first or 8 meV in the second, and that gain is counted. One that runs out of steps may have up to 50 meV left. The size correction (after Kumagai and Oba) uses a static permittivity of 21.", "Where Ti has a partly filled d or f shell, its levels are less sure, since its structures and spins come from semilocal functionals, and a hybrid too can misplace such a shell.", "Each charge's spin was chosen at a k-point that splits degenerate levels, and in PBEsol unless another came close there, so a higher one may be the true one. Only its likeliest places were calculated, so a lower one may have been missed. Only the nearest neighbours are listed, so longer bonds may be left out.", "The remaining notes are on the crystal's structure and ground state.", "In a wide-gap oxide of Ti, V, Nb, Ta, Mo or W, the gap in r²SCAN is typically 0 to 15% below the measured edge of absorption, by our tests."], "caution": "Some of these results are doubtful; see the notes after them.", "values": {"host_band_gap_eV": 6.24, "stable_charges": null, "transition_levels": [{"charges": "+4/+3", "above_valence_band_eV": 3.01, "below_conduction_band_eV": 3.23}, {"charges": "+3/+2", "above_valence_band_eV": 4.94, "below_conduction_band_eV": 1.3}, {"charges": "+2/+1", "above_valence_band_eV": null, "below_conduction_band_eV": null}, {"charges": "+1/0", "above_valence_band_eV": null, "below_conduction_band_eV": null}]}, "structure": {"cell": {"a": 10.024}, "sites": [["Sr", "24d", 0, 0.25, 0.25], ["Ti", "4a", 0, 0, 0], ["O", "8c", 0.25, 0.25, 0.25], ["O", "24e", 0.203, 0, 0]], "relaxed_in": "r²SCAN", "starting_structure": "a guess, made by putting other elements into a structure that a learned potential had relaxed, and scaling its cell"}, "ground_state": {"method": "r²SCAN", "program": "our DFT code", "energy_above_hull_meV_per_atom": 74, "magnetic_order": "none"}, "notes_on_the_results": {"notes": ["VASP then ran DD-RSH-CAM on three of the defect's structures and on the perfect cell, with the atoms held. Those are the states that were stable in r²SCAN or might become so, with any other spin that lay lowest in PBEsol but that neither of the two could hold, and the hybrid hasn't tested any other charge. The valence-band top is the perfect cell's highest level, moved by r²SCAN's step from its k-point to the true top, and the gap of 6.2 eV is DD-RSH-CAM's by our DFT code. DD-RSH-CAM's share of exact exchange falls from 100% at short range to 28% at long range, which is the inverse of the crystal's electronic permittivity, and is half way between at 0.4 Å. Where a band edge is made of d levels whose shell isn't full, DD-RSH-CAM's gap can be far too wide: by 1 to 3 eV in the monoxides from MnO to NiO (Liu et al., 2020, J. Phys.: Condens. Matter 32, 015502). In our tests it is 0.7 eV too wide in TiO₂, whose shell is empty, and in LiCoO₂, whose cobalt has no moment, it is 6.5 eV where HSE06 gives 4.2. Our DFT code then ran each of VASP's DD-RSH-CAM supercells again, with its own PAW files, starting from VASP's spins, and sought no other spin. The hybrid's energies and forces, the potentials for its size corrections and the perfect cell's levels are all our DFT code's. VASP's runs give only the shapes and heights of the defect's orbitals, which decide whether a state counts, and the atoms' shares of the spin.", "As the Fermi level rises through the gap, the defect's charge seems to go from +4 to +3, then +2, then +1, then 0. (+4/+3) lies 3.01 eV above the valence-band top and 3.23 eV below the conduction-band bottom. (+3/+2) lies 4.94 eV above the valence-band top and 1.30 eV below the conduction-band bottom. (+2/+1) isn't settled: at a charge of +1, its electron might trap itself in so polar a crystal, and no distortion that would trap it was calculated. (+1/0) isn't settled: at a charge of +1, its electron might trap itself in so polar a crystal, and no distortion that would trap it was calculated. It isn't known whether the defect can turn negative.", "Counting from the valence-band top, the study from r²SCAN's energies, in HSE06's gap of 4.7 eV, has (+4/+3) at 2.38 eV; (+3/+2) at 3.66 eV; (+2/+1) not settled; (+1/0) not settled. That puts (+4/+3) 2.37 eV and (+3/+2) 1.09 eV below HSE06's conduction-band bottom. Not all of that study's levels are settled. That study's figures are by VASP.", "At a charge of +4, it has 3 O at 1.79 Å, and 3 O atoms have moved 1.1 Å towards it. At a charge of +3, with one unpaired electron and 87% of the atoms' spin on one Ti, it has 3 O at 1.83 Å, and 3 O atoms have moved 1.0 Å towards it. At a charge of +2, it has 3 O at 1.85 Å, and 3 O atoms have moved 1.0 Å towards it.", "At a charge of +4, DD-RSH-CAM leaves a force of 1.9 eV/Å, net of any in the perfect cell, on an atom, so that state might gain up to some tenths of an eV by relaxing."]}, "run_times": {"this_property": ["Our DFT code, r²SCAN DFPT permittivity and Born charges with their ground state (15 atoms, 4×4×4 k-mesh, further k-points of its own for the field's response): 9 s on 16 vCPUs (AMD EPYC).", "Our DFT code, RPA@r²SCAN dielectric matrix at one q-point with its ground state (15 atoms, 4 k-points, 1,051 empty bands, 150 eV screening cutoff): 16 s on 16 vCPUs (AMD EPYC).", "Our DFT code, DD-RSH-CAM single point (15 atoms, 3×3×3 k-mesh): 15 s on 16 vCPUs (AMD EPYC).", "Our DFT code, DD-RSH-CAM's screened stand-in single point with band energies (15 atoms, 3×3×3 k-mesh, bands at 1 k-point): 21 s on 16 vCPUs (AMD EPYC).", "Our DFT code, r²SCAN single point (15 atoms, 4×4×4 k-mesh): 6 s on 4 vCPUs (AMD EPYC).", "Our DFT code, HSE06 single point with band energies (15 atoms, 3×3×3 k-mesh, bands at 1 k-point): 20 s on 16 vCPUs (AMD EPYC).", "Our DFT code, r²SCAN single point with band energies (15 atoms, 4×4×4 k-mesh, bands at 4 k-points): 7 s on 4 vCPUs (AMD EPYC).", "Our DFT code, r²SCAN DFPT Γ-point phonons, permittivity and Born charges with their ground state (15 atoms, 4×4×4 k-mesh, further k-points of its own for the field's response): 46 s on 16 vCPUs (AMD EPYC).", "pydefect, finite-size charge corrections, 17 runs: 2 to 3 s each on 4 vCPUs (AMD EPYC), summing to 41 s.", "Our DFT code, DD-RSH-CAM single point of a supercell, 4 runs (1 k-point): from 2.4 min (61 atoms) to 16 min (61 atoms, spin-polarised) on 4 vCPUs (Intel Xeon), summing to 35 min.", "Its runs, timed or not, include those on the perfect crystal, and the semilocal search for the defect's structures."]}}